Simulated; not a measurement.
{"formula": "Rb2LiAlBi2", "space_group": "Ibam", "property": "Seebeck coefficient against doping and temperature", "of": {"carriers": "holes"}, "method": {"name": "Boltzmann equation at a constant relaxation time, on r²SCAN's bands with spin–orbit coupling and without rVV10", "program": "The DFT code and BoltzTraP2 26.3.1", "known_error": "In our tests on 18 doped crystals with gaps under 1 eV in r²SCAN, it missed 76 measured coefficients by 24 μV/K in the median, and nine in ten by under 100. Our checks add no k-points between the lines that a note describes, so a value can occasionally be off by several times what they show, above all where many bands cross near an edge, as in a supercell."}, "notes": ["The undoped values hang on the gap, and the coefficient above all on the assumption that electrons and holes have the same relaxation time. At 300 K they hold only for a perfect crystal, since a real one's defects can outnumber so few carriers.", "Each mass is that of one parabolic band with as many holes and the same conductivity or Seebeck coefficient. Those are of the holes alone, and count the undoped crystal's own among them.", "While one sign of carrier conducts, the coefficient depends on how the relaxation time changes with energy, and not on its length. The second set of values has scattering in proportion to the density of states, which in doped crystals missed measurements by more, nearly always falling short, and sometimes had the wrong sign.", "The highest power factor is sought among the dopings of 10¹⁷ to 10²¹ per cm³ that give the coefficient the carriers' own sign, and leave the Fermi level within 0.5 eV of the gap.", "Doping only moves the Fermi level in the static crystal's bands, which is crude at 10²¹ per cm³. Phonon drag and polarons are left out, and whether the crystal can be so doped or so heated isn't calculated.", "The remaining notes are on the crystal's structure and ground state.", "The ground state's two gaps alone don't show whether spin–orbit coupling has inverted the bands.", "Without spin–orbit coupling, the gap in r²SCAN+rVV10 of a compound of Pb, Bi or Po can be far wider than the real one, as it is in PbTe and Bi₂Te₃.", "With spin–orbit coupling a gap in r²SCAN+rVV10 is usually too narrow, unless the bands are inverted, so it needn't be nearer the real one than the gap without."], "caution": "Some of these results are doubtful; see the notes after them.", "structure": {"cell": {"a": 6.965, "b": 16.6, "c": 6.958}, "sites": [["Rb", "8j", 0.2332, 0.17, 0], ["Li", "4a", 0, 0, 0.25], ["Al", "4b", 0.5, 0, 0.25], ["Bi", "8j", 0.2282, 0.4065, 0]], "relaxed_in": "r²SCAN+rVV10", "starting_structure": "a calculated one, made by putting other elements into a structure from the Materials Project or the Crystallography Open Database and relaxing it with the learned potential PET-OMat"}, "values": {"net_doping_per_cm3": [1e+18, 1e+19, 1e+20, 1e+21], "seebeck_coefficient_microvolt_per_K": {"300 K": [444, 248, 69, 29], "600 K": [490, 315, 126, 52], "900 K": [82, 323, 178, 71]}, "seebeck_coefficient_with_scattering_by_density_of_states_microvolt_per_K": {"300 K": [409, 216, 44, 1], "600 K": [286, 275, 82, -20], "900 K": [-216, 155, 118, -19]}, "seebeck_coefficient_by_axis_microvolt_per_K": {"a": {"300 K": [444, 248, 69, 25], "600 K": [496, 314, 126, 47], "900 K": [166, 333, 176, 64]}, "b": {"300 K": [435, 240, 67, 79], "600 K": [284, 336, 176, 118], "900 K": [-347, 188, 277, 135]}, "c": {"300 K": [444, 248, 69, 26], "600 K": [492, 314, 126, 49], "900 K": [66, 319, 177, 68]}}, "conductivity_over_relaxation_time_1e18_per_ohm_m_s": {"300 K": [0.077, 0.77, 6.6, 19], "600 K": [0.066, 0.63, 5.3, 19], "900 K": [0.21, 0.51, 4.1, 18]}, "conductivity_over_relaxation_time_by_axis_1e18_per_ohm_m_s": {"a": {"300 K": [0.11, 1.1, 9.6, 26], "600 K": [0.094, 0.91, 7.7, 26], "900 K": [0.27, 0.73, 5.9, 25]}, "b": {"300 K": [0.0034, 0.033, 0.27, 3.6], "600 K": [0.0035, 0.028, 0.24, 3.6], "900 K": [0.041, 0.037, 0.26, 3.4]}, "c": {"300 K": [0.12, 1.2, 10, 27], "600 K": [0.099, 0.95, 8.0, 27], "900 K": [0.31, 0.78, 6.2, 27]}}, "undoped_seebeck_coefficient_microvolt_per_K": {"300 K": -492, "600 K": -64, "900 K": -18}, "undoped_seebeck_coefficient_with_scattering_by_density_of_states_microvolt_per_K": {"300 K": -905, "600 K": -448, "900 K": -255}, "undoped_seebeck_coefficient_by_axis_microvolt_per_K": {"a": {"300 K": -338, "600 K": 55, "900 K": 77}, "b": {"300 K": null, "600 K": null, "900 K": -393}, "c": {"300 K": -380, "600 K": -38, "900 K": -37}}, "undoped_conductivity_over_relaxation_time_1e18_per_ohm_m_s": {"300 K": 3.4e-05, "600 K": 0.016, "900 K": 0.2}, "undoped_conductivity_over_relaxation_time_by_axis_1e18_per_ohm_m_s": {"a": {"300 K": 3.7e-05, "600 K": 0.02, "900 K": 0.25}, "b": {"300 K": null, "600 K": null, "900 K": 0.047}, "c": {"300 K": 4.2e-05, "600 K": 0.023, "900 K": 0.3}}, "undoped_carriers_of_each_sign_per_cm3": {"300 K": 99000000000000.0, "600 K": 1.1e+17, "900 K": 2.2e+18}, "fermi_level_below_the_valence_band_top_eV": {"300 K": [-0.07, -0.01, 0.1, 0.36], "600 K": [-0.2, -0.07, 0.08, 0.34], "900 K": [-0.27, -0.17, 0.03, 0.32]}, "conductivity_mass_in_electron_masses": {"300 K": [0.37, 0.37, 0.43, 1.5], "600 K": [0.44, 0.45, 0.53, 1.5], "900 K": [0.59, 0.59, 0.69, 1.5]}, "seebeck_mass_in_electron_masses": {"300 K": [0.68, 0.67, 0.51, 0.97], "600 K": [0.58, 0.57, 0.52, 0.88], "900 K": [0.58, 0.58, 0.57, 0.81]}, "highest_power_factor_over_relaxation_time_1e10_W_per_m_K2_s": {"300 K": 5.6, "600 K": 9.5, "900 K": 13}, "doping_at_that_power_factor_per_cm3": {"300 K": 3e+19, "600 K": 5e+19, "900 K": 1e+20}, "seebeck_coefficient_at_that_power_factor_microvolt_per_K": {"300 K": 166, "600 K": 180, "900 K": 176}, "gap_of_these_bands_eV": 0.54}, "ground_state": {"method": "r²SCAN+rVV10", "program": "dft", "energy_above_hull_meV_per_atom": 0, "magnetic_order": "none"}, "notes_on_the_results": {"notes": ["The undoped crystal's own electrons and holes change the coefficient by 10 μV/K or more up to 10¹⁸ per cm³ at 600 K and up to 10¹⁹ at 900 K, and the second set's often at heavier doping and lower temperature too. Those values hang on the gap, and on giving electrons and holes the same relaxation time. r²SCAN usually makes a gap too narrow. HSE06 gives these bands a gap of 0.55 eV.", "The bands have a gap of 0.54 eV, against a gap of 1.07 eV without spin–orbit coupling.", "Within 0.3 eV of their top, the valence bands have maxima at the zone-boundary point k = (0, 1, 0) (one valley). Here k is in the reciprocal axes of the conventional cell. Valleys with a barrier of under 15 meV between them count as one. Where two bands cross, the interpolation can make the crossing look like a valley.", "The sums count the calculated bands' states within 1.2 eV of the band edges, with BoltzTraP2's limit on the Fermi function's argument (fd._FD_XMAX) set to 60. For the second set, our script finds the mean squared velocity at each energy in bins of 0.005 meV, on up to eight randomly shifted k-meshes.", "BoltzTraP2 interpolated the bands from 343 k-points that symmetry leaves distinct, and misses further points near the edges by about 2 meV. The crystal's lattice planes lie up to 8.3 Å apart, so each k-point near a band edge was put on a line of 16 across the zone, at right angles to those planes. As a check, the sums were repeated with lines of half as many, and with a Fourier series that is smoother from one line to the next, each time with other random shifts. That changes the given tables of Seebeck coefficients and conductivities by 5% or less, with a coefficient's size taken as at least 86 μV/K and at most 500. Any that it changes by over 5%, or doesn't give, is null, as is an axis's coefficient wherever its conductivity is. So is any mass or power factor that rests on one, or itself changes by over 10%, or whose best doping isn't settled.", "The values without an axis are for grains of all orientations side by side. It can conduct under 5% as well along b as it does at best, so the coefficient there is of little use, and a few carriers of the other sign can set it."]}, "run_times": {"this_property": ["r²SCAN single point, 2 runs (12 atoms): 8 s (32 k-points) and 10 s (120 k-points) on 4 vCPUs (Intel Xeon).", "r²SCAN single point with band energies (12 atoms, 32 k-points, bands at 60 k-points): 8 s on 16 vCPUs (Intel Xeon).", "r²SCAN single point with band energies, 2 runs (12 atoms, 32 k-points): 12 s (bands at 15 k-points) and 13 s (bands at 29 k-points) on 4 vCPUs (Intel Xeon).", "r²SCAN+SOC single point with band energies, 5 runs (12 atoms, 32 k-points): from 29 s (bands at 9 k-points) to 8.5 min (bands at 202 k-points) on 16 vCPUs (Intel Xeon), summing to 14 min.", "BoltzTraP2, band interpolation and Boltzmann transport, 3 runs (12 atoms, 6 bands): from 11 s (343 irreducible k-points) to 18 s (235 irreducible k-points) on 4 vCPUs (Intel Xeon), summing to 44 s.", "BoltzTraP2, band interpolation and search for valleys (12 atoms, 6 bands, 147 irreducible k-points): 5 s on 4 vCPUs (AMD EPYC).", "Together these used 3.8 vCPU-hours."]}}